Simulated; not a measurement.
{"formula": "VSi2O6", "space_group": "C2/c", "property": "effective masses", "method": {"name": "r²SCAN+U without spin–orbit coupling or phonons, as the bare bands' conductivity masses, averaged over each edge's carriers at 300 K", "program": "The DFT code and BoltzTraP2 26.3.1"}, "notes": ["A carrier's mass is the harmonic mean over directions.", "The distance to the next band is the least at one k-point, among the states within 0.1 eV of the edge.", "A density-of-states mass is that of one band with both spins which would hold as many carriers.", "The moments are held in their order, which a real crystal may have lost at 300 K. Another order, even of nearly the same energy, can halve or double a heavy mass.", "Values are capped at 50 mₑ. A heavier mass is only rough, and the interpolation's noise can make it far too light.", "These masses can depend strongly on the U, and with the same U two codes differed by a quarter in one of our tests. Real carriers in such a crystal may hop as small polarons, which are left out.", "Coordinates of k are in the reciprocal axes of the conventional cell.", "The remaining notes are on the crystal's structure and ground state.", "r²SCAN+U can choose the wrong magnetic order, or give one to a crystal that really has none.", "A U can give moments to a compound with one d electron that really has none, as it does the metal SrVO₃, and VO₂, whose ions really pair."], "caution": "Some of these results are doubtful; see the notes after them.", "values": {"electron_mass_mₑ": 7.1, "electron_masses_by_direction_mₑ": {"at 8° from c": 5.0, "along b": 6.5, "at 8° from the normal to the bc plane": 14}, "electron_density_of_states_mass_mₑ": 9.1, "effective_density_of_conduction_states_at_300_K_per_cm3": 6.9e+20, "conduction_bottom_at": "near k = (0.03, 0.36, 0.42)", "distance_to_the_next_conduction_band_of_its_spin_eV": 0.0, "distance_to_the_conduction_bottom_of_the_other_spin_eV": 0.82, "hole_mass_mₑ": 9.3, "hole_masses_by_direction_mₑ": {"at 26° from the normal to the bc plane": 4.7, "at 26° from c": 11, "along b": "over 50"}, "hole_density_of_states_mass_mₑ": 9.4, "effective_density_of_valence_states_at_300_K_per_cm3": 7.3e+20, "valence_top_at": "zone-boundary point k = (0.5, 0.5, −0.5)", "distance_to_the_next_valence_band_of_its_spin_eV": 0.0, "distance_to_the_valence_top_of_the_other_spin_eV": 1.57}, "structure": {"cell": {"a": 9.466, "b": 8.678, "c": 5.3, "beta": 110}, "sites": [["V", "4e", 0, 0.1018, 0.25], ["Si", "8f", 0.1999, 0.415, 0.2479], ["O", "8f", 0.1149, 0.0703, 0.6359], ["O", "8f", 0.1366, 0.2407, 0.2214], ["O", "8f", 0.1406, 0.4929, 0.9556]], "relaxed_in": "r²SCAN+U (U = 1 eV on V)", "starting_structure": "a calculated one from the Alexandria database"}, "ground_state": {"method": "r²SCAN+U", "program": "dft", "energy_above_hull_meV_per_atom": 62, "magnetic_order": "ferromagnetic", "kind_of_order_is_decided_in_this_method": false}, "notes_on_the_results": {"notes": ["Holes, whose edge lies at the zone-boundary point k = (0.5, 0.5, −0.5): 4.74 mₑ at 26° from the normal to the bc plane, 10.7 at 26° from c and 51 along b, with a harmonic mean of 9.26. Their density-of-states mass, that of one band with both spins which would hold as many carriers as all their valleys do, is 9.42 mₑ. At the edge's own wavevector, the next band of its spin lies 0.19 eV lower. Among the states within 0.1 eV of the edge, that vertical distance falls to zero. The other spin's edge lies about 1.57 eV lower.", "The gap of these bands, 1.03 eV, is well under HSE06's, 2.63, but HSE06 can overstate the gaps of such compounds, so either may be the nearer.", "The remaining notes are on the crystal's structure and ground state.", "The magnetic order is undecided, since the lowest states are too close to rank with confidence.", "The gap depends on the order: in r²SCAN+U and on the same k-points, another state, with opposed spins and no net moment, has a gap that is 0.06 eV wider."], "on_the_method": {"known_error": "We have no test on magnets or on bands as narrow as its electrons' and holes', whose masses depend strongly on the functional and the U, and whose real carriers often hop as small polarons."}}, "run_times": {"this_property": ["r²SCAN+U single point with band energies, 6 runs (18 atoms, 256 k-points, spin-polarised): from 17 s (bands at 2 k-points) to 38 s (bands at 298 k-points) on 16 vCPUs (AMD EPYC), summing to 2.5 min.", "BoltzTraP2, band interpolation and Boltzmann transport (18 atoms, 6 bands, 492 irreducible k-points): 7 s on 4 vCPUs (Intel Xeon).", "Together these used 41 vCPU-minutes."]}}